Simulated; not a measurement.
{"material": "Pm-3m NiAl(110) on Pm-3m ZrIr₃(110)", "family": "joints between two conductors", "design": {"substrate": "ZrIr3", "film": "NiAl", "fit": 1}, "method": "One abrupt interface between two stoichiometric slabs in vacuum, at 0 K, with the film strained to the substrate. Indices are on the axes of each space group's standard setting. Each crystal was relaxed beforehand in r²SCAN+rVV10 in VASP. The learned potential PET-MAD ranked its faces and endings, and with D3 chose the arrangement, and but for magnetic metals and some other magnets set the film's thinning and inner displacements and each slab's far face, which DFT holds as they are. r²SCAN+rVV10 in our DFT code (PAW, 480 eV, dipole correction) relaxed up to 6 Å on each side of the interface, and the same atoms of each slab alone, for up to three pairs of endings. The values are those of the pair with the highest work of separation less the cost of its two cuts, which is the potential's less what the bare slabs gain in DFT.", "check_against_measurements": {"summary": "The works were compared with published values for 30 pairs. The 6 pairs of solid elements, whose values rest on estimated surface energies, were 0.27 J/m² off (root mean square), but the 24 of a metal on a carbide, nitride or boride, mostly measured as liquid drops and then raised by 28% (the median by which the solid metals' calculated surface energies exceed their liquids' measured surface tensions), were 1.3 J/m² too high on average, and their differences hardly beat predicting none (1.15 against 1.26 J/m²). The work functions of 41 faces, nearly all of elements, were 0.31 eV off, and 0.11 eV too low on average. Works between other compounds, and the distance, are unchecked. About a fifth of the library was added after this comparison: most of its magnets, ordered alloys and semimetals, every crystal of over 24 atoms, and those with Pr, Nd or a noble gas.", "properties": {"work of separation": {"bar": "missed, with an error in a change of 1.18 J/m², against a bar of 0.45 and 1.44 for predicting no change", "least_change_taken_as_resolved": "1.45 J/m²"}, "contact potential": {"bar": "missed, with an error in a change of 0.41 eV, against a bar of 0.30 and 0.82 for predicting no change", "least_change_taken_as_resolved": "0.45 eV"}}}, "warnings": ["Nothing tests how far the two crystals would react in time, or whether this interface could be grown. Other faces, endings or oxygen contents can give very different values."], "substrate": {"formula": "ZrIr3", "space_group": "Pm-3m", "lattice_lengths_A": [3.943, 3.943, 3.943], "face": "(110)", "cells_in_the_ending": 1, "outer_planes_before_relaxing": "Ir₂, ZrIr at 1.4 Å, Ir₂ at 2.8 Å", "on_the_relaxed_bare_face": "each element's outermost atom lies at a depth of 0.0 Å for Ir and 1.2 Å for Zr", "bare_work_function_eV": 4.75}, "film": {"formula": "NiAl", "space_group": "Pm-3m", "lattice_lengths_A": [2.857, 2.857, 2.857], "face": "(110)", "cells_in_the_ending": 1, "outer_planes_before_relaxing": "NiAl, NiAl at 2.0 Å", "on_the_relaxed_bare_face": "each element's outermost atom lies at a depth of 0.0 Å for Al and 0.2 Å for Ni", "note": "The lattice lengths are the unstrained crystal's, and the bare levels the strained film's.", "bare_work_function_eV": 4.82}, "fit": "2 cells of NiAl(110) on 1 of ZrIr₃(110), with [1-10] along [001], in 22.0 Å² and 44 atoms; the film is strained by −2.4% and −2.4% in the plane and +1.5% along its normal", "values": {"work_of_separation_J_per_m2": 4.66, "shortest_distance_across_A": 2.55, "contact_potential_eV": 0.07}, "standard_errors": {}, "definitions": {"work_of_separation_J_per_m2": "The energy to part the interface into two relaxed slabs, with the film still strained.", "shortest_distance_across_A": "The shortest distance between an atom of the substrate and one of the film.", "contact_potential_eV": "The film's work function less the substrate's, on the bare faces that join."}, "search": ["the learned potential PET-MAD, with D3's dispersion, relaxed 32 placings of 2 pairs of endings, and has a work of separation of 5.00 J/m² for this one", "ZrIr₃ ends, before relaxing and in one cell of its face, in Ir₂, ZrIr at 1.4 Å, Ir₂ at 2.8 Å", "NiAl ends, before relaxing and in one cell of its face, in NiAl, NiAl at 2.0 Å"], "other_endings": ["in the same DFT with ZrIr₃ ending in ZrIr, Ir₂ at 1.4 Å, ZrIr at 2.8 Å, which ranks 1.10 J/m² behind: contact potential +0.89 eV and work of separation 3.56 J/m², with a bare work function of 3.93 eV for ZrIr₃ and Al–Ir nearest across (its joined cell's furthest atom, of Al, moved 0.66 Å)"], "bonding": "shortest distance across 2.55 Å (Ni–Ir, the film's atom first); contacts within 1.17 times their covalent radii and 0.7 Å of both atoms' shortest: Ni–Ir 18.2 per nm² at 2.55–2.56 Å, Al–Ir 18.2 per nm² at 2.59 Å", "structure": {"cell_A": [[3.943, 0.0, 0.0], [0.0, 5.576, 0.0], [0.0, 0.0, 38.4]], "symbols": "Zr Ir Ir Ir Zr Ir Ir Ir Zr Ir Ir Ir Zr Ir Ir Ir Zr Ir Ir Ir Ni Al Ni Al Ni Al Ni Al Ni Al Ni Al Ni Al Ni Al Ni Al Ni Al Ni Al Ni Al", "substrate_atoms": 20, "positions_from_the_learned_potential_A": [[0.0, 2.79, 6.87], [0.0, 5.57, 6.95], [1.97, 4.17, 8.14], [1.97, 1.39, 8.14], [3.94, 5.58, 9.61], [0.0, 2.79, 9.55], [1.97, 1.4, 10.98], [1.97, 4.17, 10.98], [0.0, 2.79, 12.37], [0.0, 0.0, 12.37], [1.97, 4.18, 13.77], [1.97, 1.39, 13.77], [3.94, 0.0, 15.19], [0.0, 2.79, 15.17], [1.97, 1.4, 16.54], [1.97, 4.18, 16.55], [3.94, 2.79, 17.96], [0.0, 0.0, 17.98], [1.97, 4.24, 19.28], [1.97, 1.34, 19.28], [0.01, 0.0, 31.36], [1.98, 1.4, 31.53], [1.98, 0.0, 29.36], [0.01, 1.4, 29.41], [0.01, 0.0, 27.36], [1.98, 1.4, 27.35], [1.98, 0.0, 25.33], [0.01, 1.4, 25.3], [0.0, 0.0, 23.22], [1.98, 1.41, 23.33], [1.98, 0.0, 21.46], [0.0, 1.39, 20.98], [0.01, 2.79, 31.36], [1.98, 4.19, 31.53], [1.98, 2.79, 29.36], [0.01, 4.18, 29.41], [0.01, 2.79, 27.36], [1.98, 4.18, 27.35], [1.98, 2.79, 25.34], [0.01, 4.18, 25.3], [0.0, 2.79, 23.2], [1.98, 4.17, 23.33], [1.98, 2.79, 21.38], [0.0, 4.19, 20.99]], "relaxed_positions_A": [[0.0, 2.79, 6.87], [0.0, 5.57, 6.95], [1.97, 4.17, 8.14], [1.97, 1.39, 8.14], [3.94, 5.58, 9.61], [0.0, 2.79, 9.55], [1.97, 1.4, 10.98], [1.97, 4.17, 10.98], [0.0, 2.79, 12.37], [0.0, 0.0, 12.37], [1.97, 4.18, 13.77], [1.97, 1.39, 13.77], [3.94, 0.0, 15.15], [0.0, 2.79, 15.16], [1.97, 1.4, 16.55], [1.97, 4.17, 16.55], [3.94, 2.79, 17.95], [0.0, 0.0, 17.92], [1.97, 4.25, 19.27], [1.97, 1.32, 19.27], [0.0, 0.0, 31.4], [1.97, 1.4, 31.58], [1.98, 0.0, 29.41], [0.0, 1.4, 29.45], [0.0, 0.0, 27.41], [1.98, 1.4, 27.4], [1.98, 0.0, 25.36], [0.0, 1.4, 25.32], [0.0, 0.0, 23.21], [1.97, 1.41, 23.36], [1.97, 0.0, 21.45], [0.0, 1.4, 20.95], [0.0, 2.79, 31.4], [1.97, 4.18, 31.58], [1.98, 2.79, 29.41], [0.0, 4.18, 29.45], [0.0, 2.79, 27.41], [1.98, 4.18, 27.4], [1.98, 2.79, 25.37], [0.0, 4.18, 25.32], [0.0, 2.79, 23.18], [1.97, 4.17, 23.35], [1.97, 2.79, 21.37], [0.0, 4.18, 20.95]], "largest_force_eV_per_A": 0.023}, "run_times": ["structure search with the learned potential PET-MAD and D3 (44 atoms): 97 s on 16 vCPUs (AMD EPYC).", "r²SCAN+rVV10 relaxation of a slab in our DFT code, 5 runs (20 to 44 atoms): 35 to 172 s each on 16 vCPUs (Intel Xeon).", "r²SCAN+rVV10 single point of a slab in our DFT code, 5 runs (20 to 44 atoms): 23 to 122 s each on 16 vCPUs (Intel Xeon)."]}